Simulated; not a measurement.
{"formula": "PdCuAu5", "space_group": "Cmmm", "property": "Mössbauer parameters", "of": {"nucleus": "197Au"}, "method": {"name": "r²SCAN", "program": "dft", "known_error": "Those of linear gold(I) were 11 to 38% too small, and those of square-planar gold(III) up to 1.9 mm/s off, most of all where the measured one is near zero."}, "notes": ["Spin–orbit coupling is left out, which can move the gradients at and beside Au. In our tests it moved some heavy elements' by next to nothing, and Bi's in Bi₂Se₃ by over half.", "Where the asymmetry is near 1, the signs and Vzz's axis say little."], "values": {"sites": {"Au1": {"isomer_shift_mm_per_s": null, "quadrupole_splitting_mm_per_s": 0.78, "Vzz_1e21_V_per_m2": 6.68, "asymmetry": 0.81, "Vzz_axis": "along a (towards a neighbouring Cu)"}, "Au2": {"isomer_shift_mm_per_s": null, "quadrupole_splitting_mm_per_s": 1.7, "Vzz_1e21_V_per_m2": 14.7, "asymmetry": 0.77, "Vzz_axis": "at 74° to its shortest bond (to Pd)"}}}, "structure": {"cell": {"a": 5.624, "b": 7.717, "c": 5.733}, "sites": [["Pd", "2a", 0, 0, 0], ["Cu", "2c", 0.5, 0, 0.5], ["Au", "2d", 0, 0, 0.5], ["Au", "8m", 0.25, 0.25, 0.2442]], "relaxed_in": "r²SCAN", "starting_structure": "a calculated one from the Alexandria database"}, "ground_state": {"method": "r²SCAN", "program": "dft", "energy_above_hull_meV_per_atom": 101, "magnetic_order": "none"}, "notes_on_the_results": {"notes": ["The parameters are for atoms at rest. Velocities are for the γ ray of 77.3 keV. The splitting has the sign of eQVzz, for the ground level's tabulated quadrupole moment Q of +547 mb (Stone, IAEA, INDC(NDS)-0833, 2021). A site's number counts its element's sites in the structure's order.", "At Au1 the isomer shift comes out as +0.32 mm/s.", "At Au2 the isomer shift comes out as +0.79 mm/s.", "By Löwdin's projections in the DFT code, Au1's d orbitals hold 9.73 electrons, and dxy + dx²−y² − (dxz + dyz)/2 − dz² is −0.01, with z along the axis of Vzz; Au2's d orbitals hold 9.76 electrons, and dxy + dx²−y² − (dxz + dyz)/2 − dz² is −0.04, with z along the axis of Vzz. These counts move charge from anions to cations, so they compare only between sites with like neighbours, and to about 0.03 electron. A positive imbalance makes Vzz more positive, but uneven p orbitals, which aren't counted, often outweigh it.", "The isomer shift is against a source in Pt, from the density at the nucleus by a straight line that is fitted to the measured shifts of 12 sites. It misses those by nearly a fifth of their range, so the shift isn't given as a value."]}, "run_times": {"this_property": ["r²SCAN single point with electric field gradients (7 atoms, 3,150 k-points): 1.9 min on 4 vCPUs (Intel Xeon).", "r²SCAN single point with electric field gradients on a coarser k-mesh as a check (7 atoms, 1,536 k-points): 2.0 min on 4 vCPUs (Intel Xeon).", "r²SCAN single point (7 atoms, 810 k-points): 60 s on 4 vCPUs (Intel Xeon).", "Together these used 20 vCPU-minutes."]}}